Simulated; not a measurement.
{"formula": "Ba2In3Al5", "space_group": "P-4m2", "property": "orbital make-up of the electronic states", "method": {"name": "r²SCAN, with Löwdin's projections of the states", "program": "our DFT code", "known_error": "In our tests on 61 crystals, our DFT code and VASP agreed within 0.05 eV on a centre and 1 point on a share nine times in ten, but another choice of orbitals often changes a share by 10 to 60% of itself, and typically moves a centre by 0.1 eV, or by 0.3 for an early metal's d and 0.7 for a metal's p."}, "notes": ["Our DFT code projects the states on free atoms' orbitals, made orthogonal by Löwdin's method, and our own script averages over energy, so counts and shares are approximate.", "A shell's centre is the mean energy of the middle 80% of its filled states, over all its element's atoms, and its marks are the means around their 10% and 90% points. Its count includes its share of the bonds, so a formally empty shell has one too.", "Energies are from the Fermi level, and states are counted down to −17 eV. A shell may have gaps between its marks, so its centre is a mean and needn't be a level. Weight in a distant band can pull a mark far out, and the centre too.", "Densities of states are of both spins, and are converged to about 5%, except beside narrow peaks and in dips. Those at the Fermi level are averaged over about 0.1 eV, so beside a steep edge they take in its tail.", "The rest of the states lies in shells that aren't named, such as most elements' outer s, or in no orbital, as between the atoms. Most metals' empty p shells aren't projected on, so their neighbours' counts and shares take in part of that weight.", "The empty d shell of Ba is projected on for the shares, and not for the counts.", "The d shell of Ba is wide enough to take in part of the neighbours' states, so its weight at the Fermi level can be too high.", "These states are calculated without spin–orbit coupling, which would split Ba 5p and In 5p."], "values": {"filled_shells": {"Ba 5p": {"electrons_per_atom": 5.9, "centre_eV": -13.96, "lower_mark_eV": -14.1, "upper_mark_eV": -13.2}, "In 5s": {"electrons_per_atom": 1.1, "centre_eV": -6.08, "lower_mark_eV": -8.7, "upper_mark_eV": -2.6}, "In 5p": {"electrons_per_atom": 2.4, "centre_eV": -3.0, "lower_mark_eV": -7.7, "upper_mark_eV": -0.8}, "Al 3p": {"electrons_per_atom": 2.3, "centre_eV": -3.0, "lower_mark_eV": -7.3, "upper_mark_eV": -0.8}}, "states_at_the_fermi_level_per_eV_per_atom": 0.22, "mean_states_per_eV_per_atom_in_ranges_from_the_fermi_level": {"−1.5 to 0 eV": 0.37, "−0.3 to 0 eV": 0.2, "0 to 0.3 eV": 0.26, "0 to 1.5 eV": 0.42}, "shares_at_the_fermi_level_percent": {"Al 3p": 38, "In 5p": 23, "Ba 5d": 17, "In 5s": 5, "the rest": 17}, "states_at_the_fermi_level_per_eV_per_atom_of_its_element": {"Ba 5d": 0.19, "In 5s": 0.039, "In 5p": 0.17, "Al 3p": 0.17}}, "structure": {"cell": {"a": 4.722, "c": 11.643}, "sites": [["Ba", "2g", 0, 0.5, 0.2609], ["In", "1a", 0, 0, 0], ["In", "2g", 0, 0.5, 0.8566], ["Al", "1b", 0.5, 0.5, 0], ["Al", "1c", 0.5, 0.5, 0.5], ["Al", "1d", 0, 0, 0.5], ["Al", "2g", 0, 0.5, 0.6191]], "relaxed_in": "r²SCAN", "starting_structure": "a calculated one from the Alexandria database"}, "ground_state": {"method": "r²SCAN", "program": "our DFT code", "energy_above_hull_meV_per_atom": 22, "magnetic_order": "none"}, "notes_on_the_results": {"notes": ["Within 1.5 eV of the Fermi level the density of states, per eV and atom and averaged over about 0.1 eV, is highest (0.58) at the lower end of that range. Within 1.5 eV of the Fermi level it is lowest (0.17) at −0.10 eV."]}, "run_times": {"this_property": ["Our DFT code, r²SCAN single point with density of states, 2 runs (10 atoms, 192 k-points, 1,176-point k-mesh for the density of states): 27 to 28 s each on 16 vCPUs (AMD EPYC).", "Of these, the runs added for the analysis of the shells (methods run: r²SCAN) used 7.2 vCPU-minutes.", "Of these, the runs added for the analysis of the Fermi level (methods run: r²SCAN) used 7.5 vCPU-minutes.", "A calculation may also rest on runs that weren't added for it."]}}